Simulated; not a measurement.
{"formula": "Sr2Ca2Ga3", "space_group": "C2/m", "property": "relaxed structure and formation energy", "method": {"name": "r²SCAN", "program": "dft", "known_error": "On alloys and other crystals with few anions or none in our tests, it missed measured formation enthalpies by 0.05 eV per atom and volumes by 1.5% on average. Its competing phases and elements may have used any of our builds. Put on one zero, their energies agreed within 0.13 meV per atom in nine of ten, but about one magnetic run in fifty ended in another state."}, "notes": ["The hull is built from a list of measured and predicted phases of these elements, in the same method. Most of those were relaxed by a learned potential and then loosely by DFT, which in a few left the potential's cell as it was.", "The states at the Fermi level are averaged over about 0.1 eV.", "A label such as Ga1 counts that element's sites, in the structure's order.", "The formation energy is relative to fcc Sr (ferromagnetic in r²SCAN, unlike the real metal; the moments lower that metal by about 8 meV per Sr atom), fcc Ca and α-Ga.", "Our list of phases has no other structure of this formula, so none was compared."], "caution": "Some of these results are doubtful; see the notes after them.", "values": {"formation_energy_eV_per_atom": -0.385, "energy_above_hull_meV_per_atom": 82, "cohesive_energy_eV_per_atom": 2.71, "band_gap_eV": 0.0, "states_at_fermi_level_per_eV_per_atom": 0.59, "unenhanced_sommerfeld_coefficient_mJ_per_K2_per_mol_of_atoms": 1.39, "density_g_per_cm3": 3.59, "volume_Å3_per_atom": 30.66, "magnetic_order": "none", "dimensions_of_bonding": 3, "is_polar": false, "nearest_neighbours_Å": {"Ga–Ga": 2.62, "Ca–Ga": 3.12, "Sr–Ga": 3.25}, "neighbours": {"Sr": "6 Ga (2 at 3.25, 2 at 3.32 and 2 at 3.42 Å), 4 Ca (1 at 3.69, 1 at 3.85 and 2 at 4.15 Å) and 2 Sr at 3.93 Å", "Ca": "5 Ga (2 at 3.12 and 3 at 3.20 Å), 4 Sr (1 at 3.69, 1 at 3.85 and 2 at 4.15 Å) and 4 Ca (2 at 3.82 and 2 at 3.93 Å)", "Ga1": "4 Ca at 3.20 Å and 4 Sr at 3.42 Å", "Ga2": "1 Ga at 2.62 Å, 3 Ca (2 at 3.12 and 1 at 3.20 Å) and 4 Sr (2 at 3.25 and 2 at 3.32 Å)"}, "lowest_mixture_of_other_formulas": [{"formula": "Sr8Ga7", "space_group": "P2_13", "share_of_atoms": 0.536, "formation_energy_eV_per_atom": -0.481, "structure_is_from": "the Materials Project"}, {"formula": "Ca8Ga7", "space_group": "P2_13", "share_of_atoms": 0.258, "formation_energy_eV_per_atom": -0.519, "structure_is_by_analogy": true}, {"formula": "Ca28Ga11", "space_group": "Imm2", "share_of_atoms": 0.206, "formation_energy_eV_per_atom": -0.362, "structure_is_from": "the Materials Project"}], "energy_above_that_mixture_meV_per_atom": 82}, "structure": {"cell": {"a": 14.454, "b": 3.933, "c": 8.525, "beta": 117.65}, "sites": [["Sr", "4i", 0.3927, 0, 0.2015], ["Ca", "4i", 0.3324, 0, 0.7113], ["Ga", "2a", 0, 0, 0], ["Ga", "4i", 0.0838, 0, 0.4779]], "relaxed_in": "r²SCAN", "before_relaxation": {"source": "a calculated one from the Alexandria database", "space_group": "C2/m", "cell": {"a": 14.286, "b": 4.589, "c": 7.678, "beta": 118.49}, "sites": [["Sr", "4i", 0.386, 0, 0.2229], ["Ca", "4i", 0.3378, 0, 0.7049], ["Ga", "2a", 0, 0, 0], ["Ga", "4i", 0.0765, 0, 0.4478]]}}, "notes_on_the_results": {"notes": ["DFT reaches this structure both by itself and after a learned potential has taken the relaxation's first steps. No distortion of lower symmetry was looked for, except any that an order of spins or orbitals brings, so the crystal may be unstable against one.", "The crystal's relaxation moved far from the starting structure.", "No moments survive from a start with parallel spins."]}, "run_times": {"relaxation_and_ground_state": ["The learned potential PET-MAD, first guess at the structure, which DFT may not use (7 atoms): 13 s on 4 vCPUs (Intel Xeon).", "r²SCAN single point, 4 runs (7 atoms): from 6 s (160 k-points, light settings) to 15 s (45 k-points, spin-polarised) on 4 vCPUs (AMD EPYC), summing to 46 s.", "r²SCAN single point (7 atoms, 432 k-points): 7 s on 16 vCPUs (AMD EPYC).", "r²SCAN relaxation, 4 runs (7 atoms): from 9 s (200 k-points, 5 steps) to 14 s (200 k-points, 10 steps) on 16 vCPUs, summing to 46 s.", "r²SCAN single point with band energies (7 atoms, 200 k-points, bands at 264 k-points): 9 s on 16 vCPUs (AMD EPYC).", "Together these used 20 vCPU-minutes."]}}